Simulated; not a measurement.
{"formula": "(NH4)2MoO4", "space_group": "C2/m", "property": "band gap under pressure", "method": {"name": "r²SCAN+rVV10, from cells of slightly less and more volume with the shape and atoms relaxed, at 0 K", "program": "dft", "known_error": "In our tests of r²SCAN on nine mostly stiff crystals without moments, the gap's dE/d ln V was on average 1.0 eV from the measured one and its dE/dP 7 meV per GPa, though a soft crystal's error per GPa can be many times that."}, "notes": ["Its molecules, chains or layers are only weakly bound to one another, so the modulus, and any slope per GPa, is rough.", "The remaining notes are on the crystal's structure and ground state.", "In a crystal of molecules, the gap in r²SCAN+rVV10 was typically 35 to 45% narrower than by G₀W₀ in our tests."], "caution": "Some of these results are doubtful; see the notes after them.", "structure": {"cell": {"a": 12.609, "b": 6.515, "c": 7.641, "beta": 117.53}, "sites": [["N", "4i", 0.0214, 0, 0.2684], ["N", "4i", 0.3323, 0, 0.7616], ["H", "4i", 0.0787, 0, 0.2056], ["H", "4i", 0.0652, 0, 0.8452], ["H", "4i", 0.3599, 0, 0.9126], ["H", "4i", 0.4087, 0, 0.7441], ["H", "8j", 0.0401, 0.1273, 0.3586], ["H", "8j", 0.2211, 0.3743, 0.3049], ["Mo", "4i", 0.3337, 0, 0.2775], ["O", "4i", 0.1821, 0, 0.0947], ["O", "4i", 0.4302, 0, 0.1677], ["O", "8j", 0.1419, 0.2791, 0.5746]], "relaxed_in": "r²SCAN+rVV10", "starting_structure": "a calculated one from the Materials Project"}, "values": {"gap_slope_with_pressure_meV_per_GPa": 22.5, "gap_slope_with_log_volume_eV": -0.71, "least_direct_gap_slope_with_log_volume_eV": -0.66, "hydrostatic_bulk_modulus_GPa": 31.6}, "ground_state": {"method": "r²SCAN+rVV10", "program": "dft", "energy_above_hull_meV_per_atom": 0, "band_gap_eV": 4.86, "magnetic_order": "none"}, "notes_on_the_results": {"notes": ["With 2% less and more volume (steps of 0.02 in ln V), and the shape and atoms relaxed, the pressure changes by +0.65 and −0.62 GPa, which is a bulk modulus of 31.6 GPa. Each 1% of volume changes a by 0.19%, b by 0.64% and c by 0.39%, and the angles too.", "The r²SCAN+rVV10 gap changes by +14 meV when squeezed and by −14 meV when stretched, so dE/d ln V is −0.71 eV and dE/dP is 22.5 meV per GPa.", "The least direct gap changes by +13 meV when squeezed and by −14 meV when stretched, so its dE/d ln V is −0.66 eV and its dE/dP is 21.0 meV per GPa.", "Its elastic constants didn't settle whether the structure is mechanically stable, and these results are for it with its symmetry kept.", "A slope of under 1 eV in the volume is within the method's error, so even its sign is unsure."]}, "run_times": {"this_property": ["r²SCAN+rVV10 relaxation in a fixed cell, 9 runs (30 atoms, 144 k-points): from 8 s (1 step) to 29 s (7 steps) on 16 vCPUs (AMD EPYC), summing to 2.5 min.", "r²SCAN+rVV10 single point with band energies, 3 runs (30 atoms, 36 k-points, bands at 51 k-points): 6 to 8 s each on 16 vCPUs (AMD EPYC), summing to 20 s.", "Together these used 45 vCPU-minutes."]}}